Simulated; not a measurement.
{"formula": "BaMn(CO3)2", "space_group": "R-3", "property": "electric field gradients and quadrupole couplings", "method": {"name": "r²SCAN+U (U = 1.7 eV on Mn)", "program": "dft", "known_error": "In our tests on 74 crystals, none a known magnet or with a U, 83 quadrupole couplings lay typically 10% from the measured ones, but small ones can be far off, and in four salts with nearly degenerate d orbitals Fe's Mössbauer splittings were mostly 1.6 to 3 times too large."}, "notes": ["The gradients are for atoms at rest. Vzz is the tensor's principal value of largest size. A coupling is the size of eQVzz/h, for the isotope's tabulated quadrupole moment Q (Stone, IAEA, INDC(NDS)-0833, 2021).", "The gradients are those of the magnetic state, whose order, uneven filling of the orbitals or slight distortion can give a site a gradient or an asymmetry that the structure's symmetry forbids. Where it makes a site's atoms differ, the largest is given. An NQR line leaves out the hyperfine field of that order, which would split it.", "The remaining notes are on the crystal's structure and ground state.", "In our tests on oxides of divalent Mn or Ni, the gap in r²SCAN with a U was mostly too narrow, by up to 1.8 eV.", "r²SCAN+U can choose the wrong magnetic order, or give one to a crystal that really has none."], "caution": "Some of these results are doubtful; see the notes after them.", "structure": {"cell": {"a": 5.103, "c": 17.265}, "sites": [["Ba", "3a", 0, 0, 0], ["Mn", "3b", 0, 0, 0.5], ["C", "6c", 0, 0, 0.2417], ["O", "18f", 0.0484, 0.4738, 0.9103]], "relaxed_in": "r²SCAN+U (U = 1.7 eV on Mn)", "starting_structure": "a calculated one from the Open Quantum Materials Database"}, "values": {"sites": {"Ba": {"Vzz_1e21_V_per_m2": 2.12, "asymmetry": 0.0, "isotope": "137Ba", "quadrupole_coupling_size_MHz": 12.1, "highest_NQR_line_MHz": 6.04}, "Mn": {"Vzz_1e21_V_per_m2": -0.18, "asymmetry": 0.09, "Vzz_axis": "along c", "isotope": "55Mn", "quadrupole_coupling_size_MHz": 1.43, "highest_NQR_line_MHz": 0.43}, "C": {"Vzz_1e21_V_per_m2": 2.94, "asymmetry": 0.0}, "O": {"Vzz_1e21_V_per_m2": -12.3, "asymmetry": 0.99, "isotope": "17O", "quadrupole_coupling_size_MHz": 7.62, "highest_NQR_line_MHz": 2.02}}}, "ground_state": {"method": "r²SCAN+U", "program": "dft", "energy_above_hull_meV_per_atom": 15, "magnetic_order": "antiferromagnetic"}, "notes_on_the_results": {"notes": ["By Löwdin's projections, Mn's d orbitals hold 5.19 electrons, and dxy + dx²−y² − (dxz + dyz)/2 − dz² is +0.01, with z along the axis of Vzz. These counts move charge from anions to cations, so they compare only between sites with like neighbours, and to about 0.03 electron. A positive imbalance makes Vzz more positive, but uneven p orbitals, which aren't counted, often outweigh it.", "Where the asymmetry is near 1, Vzz's sign and axis say little."]}, "run_times": {"this_property": ["r²SCAN+U single point with electric field gradients (20 atoms, 200 k-points, spin-polarised): 46 s on 16 vCPUs (AMD EPYC).", "r²SCAN+U single point (20 atoms, 200 k-points, spin-polarised): 56 s on 16 vCPUs (AMD EPYC).", "Together these used 27 vCPU-minutes."]}}